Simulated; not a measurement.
{"formula": "MoN", "space_group": "P-6m2", "property": "relaxed structure and formation energy", "method": {"name": "r²SCAN", "program": "our DFT code", "known_error": "On compounds other than oxides and halides in our tests, it missed measured formation enthalpies by 0.06 eV per atom and volumes by 1.6% on average. Its competing phases and elements may have used one too. Put on one zero, their energies agreed within 0.13 meV per atom in nine of ten, but about one magnetic run in fifty ended in another state."}, "notes": ["A learned potential took the relaxation's first steps, and DFT finished it. No distortion of lower symmetry was looked for, except any that an order of spins or orbitals brings, so the crystal may be unstable against one.", "The hull is built from a list of measured and predicted phases of these elements, in the same method. Most of those were relaxed by a learned potential and then loosely by DFT, which in a few left the potential's cell as it was.", "In our tests the cohesive energies of 22 transition metals missed by 0.4 eV per atom on average, and a compound carries its elements' errors in proportion.", "The states at the Fermi level are averaged over about 0.1 eV.", "The formation energy is relative to bcc Mo and N₂ molecules."], "values": {"formation_energy_eV_per_atom": -0.406, "energy_above_hull_meV_per_atom": 140, "cohesive_energy_eV_per_atom": 5.62, "band_gap_eV": 0.0, "states_at_fermi_level_per_eV_per_atom": 0.53, "unenhanced_sommerfeld_coefficient_mJ_per_K2_per_mol_of_atoms": 1.24, "density_g_per_cm3": 9.06, "volume_Å3_per_atom": 10.07, "magnetic_order": "none", "dimensions_of_bonding": 3, "is_polar": false, "nearest_neighbours_Å": {"Mo–N": 2.18}, "neighbours": {"Mo": "6 N at 2.18 Å and 8 Mo (2 at 2.84 and 6 at 2.86 Å) [MoN₆ trigonal prism]", "N": "6 Mo at 2.18 Å"}, "lowest_mixture_of_other_formulas": [{"formula": "Mo5N6", "space_group": "P6_3/mcm", "share_of_atoms": 0.917, "formation_energy_eV_per_atom": -0.595, "structure_is_by_analogy": true}, {"formula": "Mo", "share_of_atoms": 0.083}], "energy_above_that_mixture_meV_per_atom": 140}, "measured": ["Measured on MoN (phase not stated): band gap 0 eV (a metal, no gap).", "Measured on MoN (hexagonal, ordered, P63mc): band gap 0 eV (a metal, no gap).", "Measured on MoN (phase not stated): density 9180 kg/m³.", "Measured on MoN (hexagonal): density 9.2 g/cm³ (298 K).", "Measured on MoN (phase not stated): formation enthalpy -70 kJ/mol, or -0.363 eV/atom.", "Measured on MoN (phase not stated): formation enthalpy -70 kJ/mol.", "Measured on MoN (phase not stated): formation enthalpy -17 kcal/mol.", "Measured on MoN (P63mc): volume 10.01 Å³/atom (diffraction)."], "structure": {"cell": {"a": 2.862, "c": 2.84}, "sites": [["Mo", "1a", 0, 0, 0], ["N", "1d", "1/3", "2/3", 0.5]], "relaxed_in": "r²SCAN", "before_relaxation": {"source": "a calculated one from the Open Quantum Materials Database", "space_group": "P-6m2", "cell": {"a": 2.872, "c": 2.852}, "sites": [["Mo", "1a", 0, 0, 0], ["N", "1d", "1/3", "2/3", 0.5]]}}, "repeats": [{"of": "relaxation and ground state", "report": ["VASP relaxed MoN again in r²SCAN, from our DFT code's structure but with its own starting spins, with VASP's own PAW files and energies of the elements. Our DFT code's values are in brackets.", "It has space group P-6m2, with a = 2.861 Å (2.862 Å), c = 2.843 Å (2.840 Å).", "Formation energy: −0.414 eV per atom (−0.406).", "Volume: 10.07 Å³ per atom (10.07).", "Gap: 0.00 eV (0.00)."], "run_times": {"this_calculation": ["The learned potential PET-OMat, finite-difference Hessian to precondition DFT's relaxation, 2 runs (2 atoms): 9 s each on 4 vCPUs (Intel Xeon)."]}}], "notes_on_the_results": {"notes": ["Another structure of this formula, a measured one (COD 1532798) in space group P6_3mc, lies 107 meV per atom below the crystal. That structure has a formation energy of −0.512 eV per atom and 10.0 Å³ per atom, and is listed with 16 atoms in its primitive cell. On its own mesh of k-points, that structure's gap is zero in r²SCAN.", "No lower state came from starting with parallel or opposed spins."]}, "run_times": {"relaxation_and_ground_state": ["Our DFT code, r²SCAN single point, 11 runs: from 3 s (2 atoms, 8×8×8 k-mesh, spin-polarised) to 8 s (4 atoms, 2,048 k-points, spin-polarised, light settings) on 4 vCPUs (AMD EPYC), summing to 57 s.", "Our DFT code, r²SCAN relaxation, 2 runs (2 atoms): 5 s (18×18×18 k-mesh, 5 steps) and 11 s (23×23×23 k-mesh, 7 steps) on 4 vCPUs (AMD EPYC).", "Our DFT code, r²SCAN single point with band energies (2 atoms, 14×14×14 k-mesh, bands at 696 k-points): 6 s on 4 vCPUs (AMD EPYC).", "Together these used 5.3 vCPU-minutes."]}}